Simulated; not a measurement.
{"formula": "SrSc2Pt9", "space_group": "R-3m", "property": "optical response and colour of a metal", "method": {"name": "r²SCAN", "program": "dft", "known_error": "In our tests on 21 metals, its reflectance near 633 nm missed the measured one by 4 percentage points in the median, but by 19 to 28 in copper, TiN and AuAl₂, and in an earlier test by 38 in VN."}, "notes": ["The spectrum is that of independent particles, without local fields or spin–orbit coupling. The free electrons' damping isn't calculated, but taken as 0.1 eV. The transitions between bands are smeared by 0.1 eV, and their lifetimes, which would smooth peaks and dips, are left out.", "A reflectance is a flat surface's at normal incidence, and the colour is that of its mirror reflection in daylight. They and ε are means over polarisations. The film is free-standing and has that mean ε, and the sunlight is AM1.5G. The sphere is far smaller than the wavelength, and a value for a range is a mean over photon energy. The dip is the lowest clear local minimum from 390 to 750 nm, and its place is only rough.", "The lowest plasmon is taken as the first energy at which ε₁ rises through zero with an ε₂ under 2, or under 5 if that zero is sharp."], "values": {"unscreened_plasma_energy_of_free_electrons_eV": 3.63, "least_unscreened_plasma_energy_over_polarisations_eV": 2.62, "polarisation_of_plasmon_and_onset": "across c", "lowest_plasmon_eV": null, "interband_onset_eV": null, "reflectance_percent": {"450 nm": 58, "550 nm": 63, "633 nm": 67, "650 nm": 67}, "permittivity_at_633_nm": {"ε1": -11, "ε2": 27}, "dip_in_reflectance": {"wavelength_nm": 410, "reflectance_percent": 57}, "interband_ε2": {"0.5 eV": 71, "0.75 eV": 53, "1 eV": 49, "1.25 eV": 48, "1.5 eV": 39, "2 eV": 26, "3 eV": 15, "5 eV": 5.4}, "plasmonic_quality_−ε1/ε2_at_633_nm": 0.4, "colour_CIELAB": {"L*": 84, "a*": 1, "b*": 5, "C*": 5}, "sunlight_absorbed_by_an_opaque_piece_percent": 35, "daylight_through_a_10_nm_film_percent": 19, "width_of_hyperbolic_range_eV": 0.0, "absorption_of_a_small_sphere_in_water_um2_per_um3": {"400 to 700 nm": 13, "700 to 1350 nm": 3.8}, "mean_interband_ε2_from_800_to_2500_nm": 50}, "structure": {"cell": {"a": 5.357, "c": 26.027}, "sites": [["Sr", "3a", 0, 0, 0], ["Sc", "6c", 0, 0, 0.1427], ["Pt", "3b", 0, 0, 0.5], ["Pt", "6c", 0, 0, 0.3327], ["Pt", "18h", 0.1636, 0.8364, 0.2461]], "relaxed_in": "r²SCAN", "starting_structure": "a guess, made by putting other elements into a known structure and scaling its cell"}, "ground_state": {"method": "r²SCAN", "program": "dft", "energy_above_hull_meV_per_atom": 183, "magnetic_order": "none"}, "notes_on_the_results": {"notes": ["The free electrons' plasma energy is 3.63 eV (4.0 across c and 2.6 along c). The plasmon is given for light polarised across c, where the crystal conducts best. That polarisation's ε₁ first rises through zero at 1.47 eV, but with an ε₂ of 28 that is too damped to count as a plasmon. That polarisation has no plasmon up to 24 eV.", "For light polarised across c, the ε₂ of the transitions between bands is already over 1 at 0.3 eV, the lowest energy that is looked at, so no onset is given.", "At 633 nm, by axis, ε is −5.4 + 28i across c and −21 + 25i along c. Depending on the polarisation, it reflects 63% across c and 75% along c, a contrast of 12 points.", "The absorption of a small sphere of it in water has no strong, clear peak between 0.5 and 5 eV, but rises to 93 μm² per μm³ by 5 eV. The sphere's plasmon needs ε₁ near −3.5 and a small ε₂.", "From 0.39 eV to 1.25 eV, ε₁ is negative for one polarisation and positive for another, and that is the widest of several such stretches. But to count as hyperbolic it has to be larger in size than ε₂ in both, and no such range is 0.05 eV wide. Within that stretch it comes nearest at 0.58 eV, where ε is −46 + 74i across c and 36 + 56i along c."]}, "run_times": {"this_property": ["r²SCAN single point with independent-particle optics (12 atoms, 256 k-points, 223 bands, k·p interpolation between the k-points): 2.8 min on 4 vCPUs (AMD EPYC)."]}}